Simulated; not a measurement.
{"formula": "Th2O(PO4)2", "space_group": "Cmce", "property": "point defect", "of": {"defect": "interstitial H"}, "method": {"name": "r²SCAN supercell at one k-point, searched from several starting structures in PBEsol, corrected for its size, and set against HSE06's band edges", "program": "VASP 6.6.1, with our DFT code for the band edges and the permittivity, and pydefect 0.10.1 for the correction", "known_error": "Hydrogen's levels were 0.07 eV from measured ones on average in eight semiconductors, though in wide gaps it came out deep where a shallow state is also seen; formation energies were 0.5 eV off for Schottky and Frenkel pairs, nearly all in halides, and a like calculation of neutral oxygen vacancies was 0.8 eV off."}, "notes": ["Charges from +1 to −1 were calculated, in a supercell of 104 atoms whose images lie 11.7 Å apart. There, at one mean-value k-point, away from Γ, VASP relaxed eleven defect structures with PBEsol, and then, with r²SCAN, the best at each charge that the defect held. A relaxation stops, often at its first step in the second functional, once it is predicted to gain under 4 meV more in the first or 8 meV in the second, and that gain is counted. One that runs out of steps may have up to 50 meV left. The size correction (after Kumagai and Oba) uses a static permittivity of 8.7 to 9.6 by axis.", "Only its likeliest places were calculated, so a lower one may have been missed. Only the nearest neighbours are listed, so longer bonds may be left out. HSE06 often makes so wide a gap too narrow, by a few tenths of an eV or, in the widest, by over 2 eV, so levels may lie further from one edge or both than is given, and one just inside the true gap may be missed. The edges' error also passes into the formation energies of charged states, and of those with a shallow or localised carrier.", "The remaining notes are on the crystal's structure and ground state.", "The gap in r²SCAN is typically 20 to 30% too narrow, by our tests."], "caution": "Some of these results are doubtful; see the notes after them.", "structure": {"cell": {"a": 7.219, "b": 9.266, "c": 12.915}, "sites": [["Th", "8f", 0, 0.2072, 0.0725], ["P", "8f", 0, 0.1104, 0.3595], ["O", "4a", 0, 0, 0], ["O", "8f", 0, 0.0519, 0.6236], ["O", "8f", 0, 0.1462, 0.2448], ["O", "16g", 0.167, 0.1822, 0.416]], "relaxed_in": "r²SCAN", "starting_structure": "a calculated one from the Materials Project"}, "values": {"host_band_gap_eV": 6.95, "stable_charges": [1, -1], "transition_levels": [{"charges": "+1/-1", "above_valence_band_eV": 4.47, "below_conduction_band_eV": 2.48}], "formation_energy_with_fermi_level_at_valence_band_top_eV": {"+1": -2.73, "-1": 6.21}, "formation_energy_with_fermi_level_in_mid_gap_eV": 0.75, "growth_for_these_energies": {"favours_the_defect": "most", "chemical_potentials_from_elements_at_0_K_eV": {"H": -0.71}, "in_equilibrium_with": ["H₂ gas at 1000 K and 1 bar"]}}, "ground_state": {"method": "r²SCAN", "program": "our DFT code", "energy_above_hull_meV_per_atom": 9, "magnetic_order": "none"}, "notes_on_the_results": {"notes": ["Aligned by the mean electrostatic potential, HSE06's valence-band top lies 0.79 eV below r²SCAN's, and its conduction-band bottom 0.38 eV above r²SCAN's, whose gap is 5.78 eV with the supercell's settings. These values leave out spin–orbit coupling, which narrows the ground state's gap by 0.10 eV. Unless it is said below, a deep level stays put while those edges move, so its depth changes by that edge's shift.", "The level (+1/−1) takes more than one electron at once (negative U), and there the charge 0 lies 1.15 eV higher.", "At a charge of +1, it has 1 O at 0.99 Å. At a charge of −1, it has 2 Th at 2.29 to 2.37 Å and 2 O at 2.36 to 2.66 Å, and one O atom has moved 1.0 Å away from it.", "Much of the conduction-band bottom lies on Th, whose 5f levels r²SCAN misplaces, so the defect's levels are less sure than usual.", "With the Fermi level at the valence-band top, the formation energy is 2.90 eV at a charge of 0. By these runs that charge is never stable.", "H₂ is taken as no richer than at 1000 K and 1 bar, and all else is at 0 K. Steam and hydrogen's other gaseous compounds are counted only as solids at 0 K, so in a crystal that hydrogen reduces easily the true formation energy is higher. With the Fermi level less than 2.73 eV above the valence-band top, or less than 0.74 eV below the conduction-band bottom, its energy is below zero, so it would form until it had pushed the Fermi level back."]}, "run_times": {"this_property": ["Our DFT code, r²SCAN single point (26 atoms, 24 k-points): 16 s on 4 vCPUs (Intel Xeon).", "Our DFT code, HSE06 single point (26 atoms, 16 k-points): 49 s on 16 vCPUs (AMD EPYC).", "Our DFT code, r²SCAN single point with band energies (26 atoms, 75 k-points, bands at 4 k-points): 6 s on 16 vCPUs (AMD EPYC).", "Our DFT code, r²SCAN DFPT Γ-point phonons, permittivity and Born charges with their ground state (26 atoms, 24 k-points, further k-points of its own for the field's response): 84 s on 16 vCPUs (Intel Xeon).", "pydefect, finite-size charge corrections, 11 runs: 2 to 3 s each on 4 vCPUs, summing to 24 s.", "Its runs, timed or not, include those on the perfect crystal, and any on an element, but not those behind its hull of competing phases."]}}